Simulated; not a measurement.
{"formula": "Sr3MoO6", "space_group": "P2_1/c", "property": "band gap", "method": {"name": "HSE06, without phonons or spin–orbit coupling, but for the values that name the coupling", "program": "dft", "known_error": "In our tests on 25 oxides of early transition metals to which it gave 2 to 4 eV, HSE06 missed the measured gap, mostly an edge of absorption, by 0.4 eV on average, and was usually too wide."}, "notes": ["Coordinates of k are in the reciprocal axes of the conventional cell."], "values": {"band_gap_eV": 3.7, "gap_type": "indirect", "valence_top_at": "zone-boundary point k = (0, 0.5, 0.5)", "conduction_bottom_at": "Γ", "least_direct_gap_eV": 3.89, "least_direct_gap_at": "Γ", "band_gap_with_spin_orbit_eV": 3.69}, "structure": {"cell": {"a": 5.81, "b": 6.068, "c": 10.153, "beta": 124.81}, "sites": [["Sr", "2a", 0, 0, 0], ["Sr", "4e", 0.2601, 0.0533, 0.7455], ["Mo", "2d", 0.5, 0, 0.5], ["O", "4e", 0.1804, 0.0461, 0.2828], ["O", "4e", 0.2761, 0.673, 0.0453], ["O", "4e", 0.3985, 0.237, 0.0645]], "relaxed_in": "r²SCAN", "starting_structure": "a calculated one from the Alexandria database"}, "ground_state": {"method": "r²SCAN", "program": "dft", "energy_above_hull_meV_per_atom": 13, "band_gap_eV": 2.7, "magnetic_order": "none"}, "notes_on_the_results": {"notes": ["The gap with spin–orbit coupling is HSE06's, less the 0.01 eV that the coupling takes from the gap in r²SCAN on this structure.", "The remaining notes are on the crystal's structure and ground state.", "The crystal lies 13 meV per atom above another structure of this formula, one built by analogy with a form of Sr₃WO₆, in space group P1."]}, "run_times": {"this_property": ["HSE06 single point with band energies (20 atoms, 36 k-points, bands at 5 k-points): 2.9 min on 16 vCPUs (Intel Xeon).", "r²SCAN+SOC single point with band energies (20 atoms, 36 k-points, with a search for the band edges): 6.4 min on 16 vCPUs (AMD EPYC).", "Together these used 2.5 vCPU-hours.", "Of these, the runs added for a study of the band edges with spin–orbit coupling used 1.7 vCPU-hours."]}}